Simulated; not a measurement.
{"formula": "TlSbP2S6", "space_group": "P2_1", "property": "electric field gradients and quadrupole couplings", "method": {"name": "r²SCAN+rVV10", "program": "dft", "known_error": "In our tests on 74 crystals, 83 quadrupole couplings of various elements lay typically 10% from the measured ones, and within 25% four times in five, though small ones can be far off."}, "notes": ["The gradients are for atoms at rest. Vzz is the tensor's principal value of largest size. A coupling is the size of eQVzz/h, for the isotope's tabulated quadrupole moment Q (Stone, IAEA, INDC(NDS)-0833, 2021). A site's number counts its element's sites in the structure's order.", "Spin–orbit coupling is left out, which can move the gradients at and beside Tl and Sb. In our tests it moved some heavy elements' by next to nothing, and Bi's in Bi₂Se₃ by over half.", "We haven't compared a gradient at Tl with measurement, so the known error doesn't cover it.", "The remaining notes are on the crystal's structure and ground state.", "The gap in r²SCAN+rVV10 is typically 20 to 30% too narrow, by our tests."], "values": {"sites": {"Tl": {"Vzz_1e21_V_per_m2": -2.82, "asymmetry": 0.72}, "Sb": {"Vzz_1e21_V_per_m2": -14.3, "asymmetry": 0.16, "Vzz_axis": "at 45° to its shortest bond (to S)", "isotope": "121Sb", "quadrupole_coupling_size_MHz": 187, "highest_NQR_line_MHz": 55.9}, "P1": {"Vzz_1e21_V_per_m2": -2.62, "asymmetry": 0.79}, "P2": {"Vzz_1e21_V_per_m2": -2.45, "asymmetry": 0.61}, "S1": {"Vzz_1e21_V_per_m2": 17.8, "asymmetry": 0.42, "isotope": "33S", "quadrupole_coupling_size_MHz": 29.9, "highest_NQR_line_MHz": 15.4}, "S2": {"Vzz_1e21_V_per_m2": 15.1, "asymmetry": 0.69, "isotope": "33S", "quadrupole_coupling_size_MHz": 25.3, "highest_NQR_line_MHz": 13.6}, "S3": {"Vzz_1e21_V_per_m2": -17.7, "asymmetry": 0.75, "isotope": "33S", "quadrupole_coupling_size_MHz": 29.7, "highest_NQR_line_MHz": 16.1}, "S4": {"Vzz_1e21_V_per_m2": 17.5, "asymmetry": 0.17, "isotope": "33S", "quadrupole_coupling_size_MHz": 29.4, "highest_NQR_line_MHz": 14.7}, "S5": {"Vzz_1e21_V_per_m2": 15.9, "asymmetry": 0.77, "isotope": "33S", "quadrupole_coupling_size_MHz": 26.7, "highest_NQR_line_MHz": 14.6}, "S6": {"Vzz_1e21_V_per_m2": -15.9, "asymmetry": 0.71, "isotope": "33S", "quadrupole_coupling_size_MHz": 26.7, "highest_NQR_line_MHz": 14.4}}}, "structure": {"cell": {"a": 6.592, "b": 7.667, "c": 9.597, "beta": 91.13}, "sites": [["Tl", "2a", 0.1898, 0, 0.006], ["Sb", "2a", 0.3159, 0.7119, 0.4834], ["P", "2a", 0.1939, 0.2917, 0.3259], ["P", "2a", 0.3002, 0.5106, 0.1916], ["S", "2a", 0.0707, 0.7062, 0.7529], ["S", "2a", 0.0897, 0.6964, 0.2291], ["S", "2a", 0.1683, 0.4069, 0.5206], ["S", "2a", 0.3309, 0.4247, 0.0003], ["S", "2a", 0.4123, 0.1014, 0.3245], ["S", "2a", 0.441, 0.0863, 0.6991]], "relaxed_in": "r²SCAN+rVV10", "starting_structure": "a calculated one from the Materials Project"}, "ground_state": {"method": "r²SCAN+rVV10", "program": "dft", "energy_above_hull_meV_per_atom": 0, "magnetic_order": "none"}, "notes_on_the_results": {"notes": ["By Löwdin's projections, Sb's p orbital along the axis of Vzz holds 0.85 electrons, and the two across it 0.72 each on average. These counts move charge from anions to cations, so they compare only between sites with like neighbours, and to about 0.03 electron. In our tests an imbalance of under 0.2 electron followed the gradient poorly."]}, "run_times": {"this_property": ["r²SCAN+rVV10 single point with electric field gradients (20 atoms, 80 k-points): 18 s on 16 vCPUs (AMD EPYC).", "r²SCAN+rVV10 single point (20 atoms, 80 k-points): 22 s on 16 vCPUs (AMD EPYC).", "Together these used 11 vCPU-minutes."]}}